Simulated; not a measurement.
{"material": "amorphous SiO₂/largely crystalline HfO₂ with an oxide layer of 75% Pm and 25% Sn", "family": "dipole layers between amorphous silica and largely crystalline hafnia", "design": {"dopant": "Sn", "codopant": "Pm", "share": 75}, "added_cations_1e14_per_cm2": {"Pm": 5.44, "Sn": 1.81}, "method": "Learned potentials made this structure. NEP89 quenched the two films, and PET-MAD relaxed them, and then, with every mass set to 25 u, melted the middle of the stack at 5000 K, held it at 3200 K for 4.5 ps, cooled it to 1400 K in 9 ps and then to 100 K, and relaxed it. r²SCAN in our DFT code at 500 eV (PAW, Γ point, dipole correction) then relaxed it for up to 12 steps, towards 0.12 eV/Å. Atoms tagged 0 stayed where the potentials put them, and those tagged 2 moved as one body. The undoped stacks' and crystalline oxides' values were calculated beforehand in our DFT code, with the same PAW files. A threshold shift is the vacuum step of a blank, which is the same stack with a layer of HfO₂, less this stack's. The learned potential is poor for open 4f shells, so it melted La in place of Pm, and only the DFT relaxation tells the two apart. There Pm is trivalent, with its 4f electrons held in the core, so their levels are left out of the gap.", "check_against_measurements": "This method missed its check: for six elements, differences between mean shifts were 0.32 V off, where 0.25 was allowed and predicting no change gives 0.44. That supports a large change's direction, and not its size. The other quantities are unchecked. No measured shift was compared for Pm. No measured shift was compared for Sn.", "limits": "There is no silicon channel, gate metal or fixed charge, and the layer was put at the interface by hand. The potentials have no explicit long-range electrostatics. PET-MAD's energies favour large dipoles more than r²SCAN's do, so it probably exaggerates differences between layers. The slab's free faces can set its gap. The melt's height is fixed by an assumed volume for each oxide, which the added thickness mostly repeats.", "note": "This is one small glass. Its step scatters from glass to glass by 0.6 to 1.2 V, depending on the layer, so only the mean of many is a prediction. A state's shares are as our DFT code divides it among the atoms, and another division would give other shares.", "caution": "Some of these results are doubtful; see the notes after them.", "zero_of_the_shifts": "The blank only adds HfO₂ to HfO₂, which should shift nothing, yet its vacuum step lies 0.26 ± 0.05 V from that of the stack with no layer, for an unknown cause. So the zero of these shifts is unsure by about that much, and those from the blank were mostly more negative than the measured ones.", "threshold_shift_of_all_cells_V": {"mean": -0.425, "standard_error": 0.08, "cells": 123, "mean_from_the_stack_with_no_layer": -0.168}, "r2SCAN": {"vacuum_step_hafnia_less_silica_eV": -1.093, "slab_gap_eV": 3.372, "highest_filled_state_shares": {"Si": 0.0, "O": 0.96, "Hf": 0.04, "Pm": 0.0, "Sn": 0.0}, "lowest_empty_state_shares": {"Si": 0.01, "O": 0.57, "Hf": 0.07, "Pm": 0.05, "Sn": 0.3}, "threshold_shift_V": -0.839, "largest_force_left_eV_per_angstrom": 0.134, "dopants": {"Pm": {"effective_coordination_number": 5.26, "oxygen_bond_angstrom": 2.347, "share_of_its_oxygens_on_Si": 0.37, "share_of_its_oxygens_on_Hf": 0.7}, "Sn": {"effective_coordination_number": 5.39, "oxygen_bond_angstrom": 2.053, "share_of_its_oxygens_on_Si": 0.1, "share_of_its_oxygens_on_Hf": 0.9}}, "Si_O_Si_bridges": 43, "oxygens_on_one_Si": 10, "O_O_bonds": 0}, "structure_from_the_learned_potentials": {"cell_angstrom": [10.5, 10.5, 29.0], "elements": "Si O O O O Si Si O O O Si O Si O O Si Si O Si Si O O O O O O O Si O O Si O O O O O O O Si O Si Si O O Si O Si O O O O Si O O O O Si O O O Si O O Si O O Si O O Si Si Si O Hf Hf O O O O O O O O Hf O Hf O O O O O Hf O Hf O Hf O O O O O Hf Hf O O Hf Hf O O O O O Hf Hf O O O O Hf Hf O O O O Hf Hf O O O O Hf Hf O O Hf Hf O Hf Hf O O O Hf O Pm O O O O Sn Pm O O O Pm O Pm Sn O O O O Pm O Pm", "tags": "000001011011011100101010101100101100001101100101011011011110000110100100221222121111112221212121122121112212111222111122122112111222222112212211111111111111111111111", "positions_angstrom": [[2.89, 8.423, 5.588], [7.888, 6.806, 5.936], [8.286, 2.009, 6.915], [9.665, 8.575, 5.44], [4.387, 8.602, 5.013], [5.61, 1.774, 14.787], [6.776, 9.222, 8.47], [4.154, 3.317, 9.652], [8.991, 4.905, 14.958], [8.072, 8.752, 7.606], [0.066, 9.682, 12.119], [10.473, 5.588, 10.246], [1.938, 3.24, 6.655], [7.334, 10.441, 9.411], [0.209, 4.89, 12.791], [8.932, 5.768, 9.71], [1.843, 8.073, 8.129], [3.144, 2.26, 6.176], [8.248, 7.531, 11.798], [1.388, 6.0, 6.13], [6.296, 2.104, 10.349], [4.971, 0.527, 5.423], [1.58, 9.047, 12.144], [1.742, 9.541, 5.231], [7.898, 4.793, 10.404], [8.966, 5.626, 8.124], [8.531, 7.267, 10.231], [9.772, 5.802, 13.888], [0.643, 9.047, 7.588], [0.4, 2.81, 6.351], [0.253, 1.451, 9.981], [2.182, 4.626, 5.892], [3.552, 3.354, 18.347], [5.459, 2.435, 16.29], [7.006, 9.18, 5.178], [5.868, 2.868, 5.867], [1.496, 6.551, 7.661], [10.315, 5.756, 5.832], [2.45, 7.992, 11.255], [5.972, 8.26, 9.538], [8.16, 8.385, 6.011], [6.805, 0.625, 10.803], [6.908, 2.619, 14.14], [10.125, 0.452, 5.96], [8.85, 5.644, 6.501], [9.981, 2.633, 10.704], [0.329, 9.528, 6.05], [2.105, 8.221, 9.692], [4.987, 1.571, 7.927], [7.845, 0.871, 12.016], [1.962, 6.543, 11.739], [9.874, 1.693, 6.932], [1.903, 1.701, 10.078], [5.571, 10.194, 11.304], [2.157, 7.042, 5.153], [6.694, 7.939, 12.035], [5.54, 8.585, 11.073], [2.055, 4.118, 10.934], [9.322, 8.653, 12.216], [5.635, 9.435, 7.343], [4.702, 1.822, 6.334], [6.578, 3.609, 8.229], [3.113, 8.473, 7.205], [1.03, 5.272, 11.405], [10.486, 0.05, 10.773], [1.97, 3.516, 8.24], [2.538, 3.161, 9.711], [10.328, 1.296, 8.417], [8.047, 4.34, 6.037], [5.507, 2.673, 9.035], [7.188, 3.207, 6.759], [5.518, 9.542, 5.729], [3.547, 2.131, 22.16], [0.046, 0.66, 23.553], [1.754, 7.473, 18.733], [7.043, 2.13, 22.164], [5.292, 4.618, 23.929], [5.298, 7.059, 23.98], [3.208, 6.059, 18.119], [5.299, 9.867, 23.926], [1.897, 0.774, 20.135], [5.164, 8.839, 16.421], [7.233, 6.059, 18.022], [3.656, 10.074, 19.934], [5.281, 0.842, 19.942], [0.016, 4.828, 19.823], [0.044, 4.658, 21.972], [0.041, 7.382, 22.167], [0.052, 9.909, 21.968], [2.002, 7.999, 16.643], [1.799, 9.864, 23.924], [5.227, 7.072, 17.93], [3.544, 4.659, 21.974], [3.535, 4.835, 19.817], [0.045, 2.133, 22.166], [7.085, 4.798, 19.788], [5.296, 8.854, 20.425], [3.545, 7.379, 22.17], [8.793, 4.618, 23.928], [9.683, 2.402, 13.848], [7.049, 7.377, 22.161], [1.871, 2.157, 18.67], [8.744, 7.474, 18.556], [1.75, 5.981, 20.145], [1.799, 1.806, 23.976], [3.548, 0.66, 23.551], [5.28, 2.208, 18.397], [8.791, 7.062, 23.987], [5.203, 6.026, 16.294], [8.778, 0.663, 19.76], [8.745, 8.703, 20.267], [3.551, 9.904, 21.969], [7.045, 5.912, 23.556], [8.793, 3.248, 22.455], [5.317, 3.497, 20.244], [8.794, 0.36, 15.951], [8.419, 8.202, 16.434], [4.221, 1.759, 14.015], [7.044, 0.662, 23.555], [8.794, 8.498, 22.452], [0.402, 0.859, 18.114], [1.792, 4.614, 23.928], [8.799, 9.871, 23.92], [5.275, 5.975, 19.684], [8.476, 0.981, 14.033], [1.794, 8.495, 22.452], [2.093, 10.468, 15.422], [3.616, 8.602, 18.494], [0.393, 3.593, 18.176], [5.293, 1.811, 23.982], [5.294, 3.25, 22.454], [5.298, 8.496, 22.453], [1.789, 7.056, 23.982], [7.046, 9.908, 21.971], [0.04, 5.91, 23.558], [6.965, 10.036, 19.864], [1.801, 3.449, 20.306], [1.796, 3.248, 22.452], [3.542, 5.91, 23.56], [1.777, 8.765, 20.31], [8.793, 1.81, 23.982], [7.046, 4.655, 21.973], [0.063, 10.157, 19.824], [0.076, 6.247, 18.136], [0.072, 8.996, 15.72], [10.366, 10.425, 13.558], [8.828, 3.523, 20.205], [8.579, 6.313, 12.838], [6.93, 3.466, 18.198], [3.333, 9.601, 16.659], [1.478, 5.226, 16.326], [0.259, 6.819, 14.637], [6.415, 0.292, 14.86], [8.799, 6.021, 20.0], [6.852, 4.65, 16.014], [3.508, 0.726, 17.989], [1.865, 1.814, 14.024], [7.039, 9.697, 16.509], [6.794, 0.644, 17.941], [1.79, 3.277, 15.588], [4.053, 8.092, 11.467], [10.495, 8.737, 18.354], [8.931, 2.04, 17.942], [6.883, 8.576, 18.412], [8.403, 3.457, 12.061]]}, "structure_after_r2SCAN": {"cell_angstrom": [10.5, 10.5, 29.0], "elements": "Si O O O O Si Si O O O Si O Si O O Si Si O Si Si O O O O O O O Si O O Si O O O O O O O Si O Si Si O O Si O Si O O O O Si O O O O Si O O O Si O O Si O O Si O O Si Si Si O Hf Hf O O O O O O O O Hf O Hf O O O O O Hf O Hf O Hf O O O O O Hf Hf O O Hf Hf O O O O O Hf Hf O O O O Hf Hf O O O O Hf Hf O O O O Hf Hf O O Hf Hf O Hf Hf O O O Hf O Pm O O O O Sn Pm O O O Pm O Pm Sn O O O O Pm O Pm", "tags": "000001011011011100101010101100101100001101100101011011011110000110100100221222121111112221212121122121112212111222111122122112111222222112212211111111111111111111111", "positions_angstrom": [[2.89, 8.423, 5.588], [7.888, 6.806, 5.936], [8.286, 2.009, 6.915], [9.665, 8.575, 5.44], [4.387, 8.602, 5.013], [5.769, 1.712, 14.394], [6.776, 9.222, 8.47], [4.17, 3.33, 9.63], [9.097, 4.784, 14.854], [8.072, 8.752, 7.606], [0.181, 9.59, 12.003], [10.584, 5.53, 10.152], [1.938, 3.24, 6.655], [7.329, 10.472, 9.349], [0.215, 4.806, 12.687], [9.018, 5.752, 9.712], [1.843, 8.073, 8.129], [3.144, 2.26, 6.176], [8.32, 7.536, 11.803], [1.388, 6.0, 6.13], [6.281, 2.101, 10.344], [4.971, 0.527, 5.423], [1.6, 8.817, 12.118], [1.742, 9.541, 5.231], [8.015, 4.779, 10.44], [8.966, 5.626, 8.124], [8.68, 7.267, 10.256], [9.829, 5.729, 13.806], [0.643, 9.047, 7.588], [0.4, 2.81, 6.351], [0.348, 1.346, 9.942], [2.182, 4.626, 5.892], [3.786, 3.109, 17.954], [5.626, 2.341, 15.897], [7.006, 9.18, 5.178], [5.868, 2.868, 5.867], [1.496, 6.551, 7.661], [10.315, 5.756, 5.832], [2.536, 7.849, 11.214], [6.027, 8.238, 9.542], [8.16, 8.385, 6.011], [6.842, 0.634, 10.754], [6.95, 2.694, 13.746], [10.125, 0.452, 5.96], [8.85, 5.644, 6.501], [10.137, 2.488, 10.77], [0.329, 9.528, 6.05], [2.162, 8.167, 9.68], [4.987, 1.571, 7.927], [7.99, 0.898, 11.848], [2.118, 6.364, 11.648], [9.874, 1.693, 6.932], [2.0, 1.579, 9.954], [5.657, 10.171, 11.311], [2.157, 7.042, 5.153], [6.759, 7.902, 12.022], [5.605, 8.563, 11.08], [2.067, 3.941, 10.949], [9.322, 8.729, 12.268], [5.635, 9.435, 7.343], [4.702, 1.822, 6.334], [6.578, 3.609, 8.229], [3.113, 8.473, 7.205], [1.091, 5.156, 11.334], [10.628, -0.128, 10.614], [1.97, 3.516, 8.24], [2.572, 3.079, 9.673], [10.328, 1.296, 8.417], [8.047, 4.34, 6.037], [5.514, 2.672, 9.027], [7.188, 3.207, 6.759], [5.518, 9.542, 5.729], [3.727, 1.937, 21.665], [0.226, 0.467, 23.058], [1.936, 7.284, 18.269], [7.222, 1.936, 21.67], [5.471, 4.424, 23.435], [5.477, 6.865, 23.486], [3.157, 5.707, 17.563], [5.478, 9.674, 23.431], [2.121, 0.607, 19.504], [5.404, 8.676, 15.885], [7.408, 5.891, 17.568], [3.836, 9.892, 19.434], [5.457, 0.645, 19.516], [0.183, 4.657, 19.378], [0.223, 4.465, 21.478], [0.221, 7.188, 21.673], [0.232, 9.716, 21.474], [2.187, 7.85, 16.208], [1.979, 9.671, 23.429], [5.485, 6.913, 17.453], [3.724, 4.465, 21.48], [3.655, 4.619, 19.329], [0.224, 1.939, 21.672], [7.247, 4.623, 19.322], [5.499, 8.646, 19.928], [3.725, 7.186, 21.675], [8.972, 4.424, 23.434], [9.802, 2.38, 13.813], [7.229, 7.184, 21.667], [2.011, 2.044, 17.949], [8.929, 7.29, 18.084], [1.916, 5.835, 19.725], [1.979, 1.612, 23.482], [3.727, 0.466, 23.056], [5.486, 2.011, 17.987], [8.97, 6.869, 23.493], [5.37, 5.862, 15.861], [8.989, 0.463, 19.366], [8.887, 8.49, 19.771], [3.731, 9.711, 21.475], [7.225, 5.718, 23.062], [8.973, 3.054, 21.96], [5.548, 3.31, 19.783], [9.0, 0.186, 15.687], [8.642, 8.063, 15.974], [4.34, 1.614, 13.69], [7.224, 0.469, 23.061], [8.974, 8.304, 21.958], [0.53, 0.689, 17.593], [1.972, 4.421, 23.434], [8.978, 9.677, 23.426], [5.377, 5.764, 19.139], [8.741, 0.861, 13.81], [1.974, 8.302, 21.958], [2.292, 10.226, 15.002], [3.842, 8.337, 18.025], [0.425, 3.461, 17.699], [5.472, 1.617, 23.488], [5.474, 3.056, 21.96], [5.478, 8.302, 21.959], [1.968, 6.863, 23.488], [7.225, 9.714, 21.477], [0.22, 5.717, 23.063], [7.151, 9.839, 19.408], [1.929, 3.272, 19.746], [1.975, 3.054, 21.958], [3.722, 5.716, 23.065], [1.977, 8.603, 19.824], [8.972, 1.617, 23.487], [7.226, 4.462, 21.479], [0.314, 10.022, 19.33], [0.251, 6.074, 17.68], [0.283, 8.861, 15.441], [10.632, 10.468, 13.366], [8.989, 3.325, 19.735], [8.656, 6.326, 12.828], [7.148, 3.289, 17.739], [3.572, 9.364, 16.195], [1.484, 4.975, 16.053], [0.405, 6.672, 14.515], [6.665, 0.285, 14.479], [8.971, 5.838, 19.534], [6.957, 4.41, 15.664], [3.776, 0.485, 17.454], [2.073, 1.629, 13.957], [7.25, 9.55, 16.083], [7.002, 0.486, 17.529], [2.031, 2.773, 15.792], [4.12, 8.048, 11.459], [10.691, 8.565, 17.881], [9.074, 1.865, 17.665], [7.068, 8.411, 17.906], [8.52, 3.361, 12.0]]}, "notes_on_the_results": {"known_limit": "Where our DFT code holds a lanthanide's 4f shell in the core, it uses pslibrary's PAW files with an added f projector. That projector was set by agreement with VASP, so a repeat in VASP isn't wholly independent. "}, "run_times": ["melt and quench of 2 cells with the learned potential PET-MAD, 64 runs (165 atoms): 2,199 to 6,314 s each on 4 vCPUs (AMD EPYC, Intel Xeon).", "r²SCAN relaxation in our DFT code, 126 runs (165 atoms): 157 to 1,215 s each on 16 vCPUs (AMD EPYC, Intel Xeon).", "HSE06 single point in our DFT code, 4 runs (165 atoms): 413 to 1,012 s each on 16 vCPUs (AMD EPYC, Intel Xeon)."]}